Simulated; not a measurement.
{"series": "A film of a polar (Pca2₁) fluorite-type crystal (001), 8 cation planes thick, at the polar bulk's lattice, between V(110) electrodes", "what_changes": "the film", "about": "These values are gathered from the members' own records, and the series may have further members that aren't given here. A pair of members is compared in the methods that have both. The methods disagree on it if two put it in opposite orders, each by more than any stated margin, and it's otherwise too close to tell if one is within that margin. Signs are counted likewise. A percentage is null where the mean size is within the margin. Agreement between methods doesn't show that they're right.", "quantities": [{"quantity": "the electron barrier at the top electrode, with the polarisation pointing towards it, with HSE06's band edges, in eV", "methods_and_checks": ["Each is a shorted, periodic stack at 0 K, relaxed in r²SCAN+rVV10 in VASP from one domain, with interfaces that the learned potential PET-MAD proposed. The other methods are single points on that structure. The electrodes are strained onto the film, by amounts and in cells that can differ between members. An alloy is one ordered arrangement. A stack with an electrode of pure Fe, Co or Ni has collinear spin, and any other has no spin, even if it's magnetic. A barrier is the distance from the Fermi level to the film's band edge, extrapolated to its outermost cations along the straight line of the electrostatic potential at its middle's atoms, whose slope is the field. In a polar (001) fluorite that line is fitted with a tail from each face, which falls to 31% a plane, so its field is the one that the middle would have without the faces' distortions. The values with HSE06's edges are r²SCAN+rVV10's, moved by HSE06's shift of the edge in the film's bulk, so for one bulk their changes are r²SCAN+rVV10's own. These ideal interfaces miss our marks against measured ones, which are rough, oxidised and full of defects. Our 52 barriers with HSE06's edges are a mean of 0.6 eV (28%) off, counting three that we couldn't calculate as wholly wrong, and their changes between electrodes 0.47 eV (94%), with 71% of signs right. In GaN the Fermi level always came out too near the valence band, by up to 1.2 eV. In our own tests, HSE06 in the whole stack differed from its edges alone by a mean of 0.15 eV, and by up to 0.7 (25%). An electrode twice as thick moved two stacks' barriers by up to 0.07 eV (3%), and Quantum ESPRESSO matched VASP's PBEsol barriers to a mean of 0.01 eV (under 1%). Faces of nearly the same energy can have very different barriers, and the search can miss a lower one. Between HfO₂, Hf₀.₅Zr₀.₅O₂ and ZrO₂ on one electrode, beyond the usual shift between those films, 30% of the barriers differed by over 0.25 eV (14% of their mean), and the worst by 2.5 eV, which can reverse the change on switching. So such a difference may come from the face that was found, and not from the film or electrode."], "members": [{"member": "HfO₂", "note": "Its cell has 79 Å², with an electrode strained by up to 3%.", "HSE06's edges on r²SCAN+rVV10's line-up": 1.45}, {"member": "Hf₀.₅Zr₀.₅O₂", "note": "Its cell has 79 Å², with an electrode strained by up to 4%. The film is reconstructed at the face that the polarisation points towards, which can move a barrier by several tenths of an eV.", "HSE06's edges on r²SCAN+rVV10's line-up": 1.03}, {"member": "ZrO₂", "note": "Its cell has 80 Å², with an electrode strained by up to 4%. The film is reconstructed at the face that the polarisation points towards, which can move a barrier by several tenths of an eV. It has doubts on carriers that may spill into the film in r²SCAN+rVV10 and a barrier that electrons in the film probably pin.", "HSE06's edges on r²SCAN+rVV10's line-up": 0.68}]}, {"quantity": "the electron barrier at the top electrode, with the polarisation pointing towards it, in eV", "methods_and_checks": ["Each is a shorted, periodic stack at 0 K, relaxed in r²SCAN+rVV10 in VASP from one domain, with interfaces that the learned potential PET-MAD proposed. The other methods are single points on that structure. The electrodes are strained onto the film, by amounts and in cells that can differ between members. An alloy is one ordered arrangement. A stack with an electrode of pure Fe, Co or Ni has collinear spin, and any other has no spin, even if it's magnetic. A barrier is the distance from the Fermi level to the film's band edge, extrapolated to its outermost cations along the straight line of the electrostatic potential at its middle's atoms, whose slope is the field. In a polar (001) fluorite that line is fitted with a tail from each face, which falls to 31% a plane, so its field is the one that the middle would have without the faces' distortions. These ideal interfaces miss our marks against measured ones, which are rough, oxidised and full of defects. Our 52 barriers with HSE06's edges are a mean of 0.6 eV (28%) off, counting three that we couldn't calculate as wholly wrong, and their changes between electrodes 0.47 eV (94%), with 71% of signs right. In GaN the Fermi level always came out too near the valence band, by up to 1.2 eV. In our own tests, HSE06 in the whole stack differed from its edges alone by a mean of 0.15 eV, and by up to 0.7 (25%). An electrode twice as thick moved two stacks' barriers by up to 0.07 eV (3%), and Quantum ESPRESSO matched VASP's PBEsol barriers to a mean of 0.01 eV (under 1%). Faces of nearly the same energy can have very different barriers, and the search can miss a lower one. Between HfO₂, Hf₀.₅Zr₀.₅O₂ and ZrO₂ on one electrode, beyond the usual shift between those films, 30% of the barriers differed by over 0.25 eV (14% of their mean), and the worst by 2.5 eV, which can reverse the change on switching. So such a difference may come from the face that was found, and not from the film or electrode."], "members": [{"member": "HfO₂", "note": "Its cell has 79 Å², with an electrode strained by up to 3%.", "r²SCAN+rVV10": 1.03, "PBEsol": 0.91, "LDA": 0.85, "RPBE": 0.97}, {"member": "Hf₀.₅Zr₀.₅O₂", "note": "Its cell has 79 Å², with an electrode strained by up to 4%. The film is reconstructed at the face that the polarisation points towards, which can move a barrier by several tenths of an eV.", "r²SCAN+rVV10": 0.6, "PBEsol": 0.52, "LDA": 0.49, "RPBE": 0.54}, {"member": "ZrO₂", "note": "Its cell has 80 Å², with an electrode strained by up to 4%. The film is reconstructed at the face that the polarisation points towards, which can move a barrier by several tenths of an eV. It has doubts on carriers that may spill into the film in r²SCAN+rVV10 and a barrier that electrons in the film probably pin.", "r²SCAN+rVV10": 0.27, "PBEsol": 0.25, "LDA": 0.24, "RPBE": 0.24}], "agreement": {"margin": 0.05, "all methods": {"on_each_member's_sign": {"agree": 3, "disagree": 0}, "on_each_pair's_order": {"agree": 3, "disagree": 0}}, "PBEsol against r²SCAN+rVV10": {"on_each_member's_sign": {"agree": 3, "disagree": 0}, "on_each_pair's_order": {"agree": 3, "disagree": 0}, "mean_difference": -0.0733, "mean_absolute_difference_as_percent_of_the_mean_size": 11.6, "mean_absolute_difference_in_changes_between_members_as_percent_of_their_mean_size": 13.2}, "LDA against r²SCAN+rVV10": {"on_each_member's_sign": {"agree": 3, "disagree": 0}, "on_each_pair's_order": {"agree": 3, "disagree": 0}, "mean_difference": -0.107, "mean_absolute_difference_as_percent_of_the_mean_size": 16.8, "mean_absolute_difference_in_changes_between_members_as_percent_of_their_mean_size": 19.7}, "RPBE against r²SCAN+rVV10": {"on_each_member's_sign": {"agree": 3, "disagree": 0}, "on_each_pair's_order": {"agree": 3, "disagree": 0}, "mean_difference": -0.05, "mean_absolute_difference_as_percent_of_the_mean_size": 7.9, "mean_absolute_difference_in_changes_between_members_as_percent_of_their_mean_size": 3.9}}}, {"quantity": "the electron barrier at the top electrode, with the polarisation pointing away from it, with HSE06's band edges, in eV", "methods_and_checks": ["Each is a shorted, periodic stack at 0 K, relaxed in r²SCAN+rVV10 in VASP from one domain, with interfaces that the learned potential PET-MAD proposed. The other methods are single points on that structure. The electrodes are strained onto the film, by amounts and in cells that can differ between members. An alloy is one ordered arrangement. A stack with an electrode of pure Fe, Co or Ni has collinear spin, and any other has no spin, even if it's magnetic. A barrier is the distance from the Fermi level to the film's band edge, extrapolated to its outermost cations along the straight line of the electrostatic potential at its middle's atoms, whose slope is the field. In a polar (001) fluorite that line is fitted with a tail from each face, which falls to 31% a plane, so its field is the one that the middle would have without the faces' distortions. The values with HSE06's edges are r²SCAN+rVV10's, moved by HSE06's shift of the edge in the film's bulk, so for one bulk their changes are r²SCAN+rVV10's own. These ideal interfaces miss our marks against measured ones, which are rough, oxidised and full of defects. Our 52 barriers with HSE06's edges are a mean of 0.6 eV (28%) off, counting three that we couldn't calculate as wholly wrong, and their changes between electrodes 0.47 eV (94%), with 71% of signs right. In GaN the Fermi level always came out too near the valence band, by up to 1.2 eV. In our own tests, HSE06 in the whole stack differed from its edges alone by a mean of 0.15 eV, and by up to 0.7 (25%). An electrode twice as thick moved two stacks' barriers by up to 0.07 eV (3%), and Quantum ESPRESSO matched VASP's PBEsol barriers to a mean of 0.01 eV (under 1%). Faces of nearly the same energy can have very different barriers, and the search can miss a lower one. Between HfO₂, Hf₀.₅Zr₀.₅O₂ and ZrO₂ on one electrode, beyond the usual shift between those films, 30% of the barriers differed by over 0.25 eV (14% of their mean), and the worst by 2.5 eV, which can reverse the change on switching. So such a difference may come from the face that was found, and not from the film or electrode."], "members": [{"member": "HfO₂", "note": "Its cell has 79 Å², with an electrode strained by up to 3%.", "HSE06's edges on r²SCAN+rVV10's line-up": 1.77}, {"member": "Hf₀.₅Zr₀.₅O₂", "note": "Its cell has 79 Å², with an electrode strained by up to 4%. The film is reconstructed at the face that the polarisation points towards, which can move a barrier by several tenths of an eV.", "HSE06's edges on r²SCAN+rVV10's line-up": 1.49}, {"member": "ZrO₂", "note": "Its cell has 80 Å², with an electrode strained by up to 4%. The film is reconstructed at the face that the polarisation points towards, which can move a barrier by several tenths of an eV. It has doubts on carriers that may spill into the film in r²SCAN+rVV10 and a barrier that electrons in the film probably pin.", "HSE06's edges on r²SCAN+rVV10's line-up": 1.29}]}, {"quantity": "the electron barrier at the top electrode, with the polarisation pointing away from it, in eV", "methods_and_checks": ["Each is a shorted, periodic stack at 0 K, relaxed in r²SCAN+rVV10 in VASP from one domain, with interfaces that the learned potential PET-MAD proposed. The other methods are single points on that structure. The electrodes are strained onto the film, by amounts and in cells that can differ between members. An alloy is one ordered arrangement. A stack with an electrode of pure Fe, Co or Ni has collinear spin, and any other has no spin, even if it's magnetic. A barrier is the distance from the Fermi level to the film's band edge, extrapolated to its outermost cations along the straight line of the electrostatic potential at its middle's atoms, whose slope is the field. In a polar (001) fluorite that line is fitted with a tail from each face, which falls to 31% a plane, so its field is the one that the middle would have without the faces' distortions. These ideal interfaces miss our marks against measured ones, which are rough, oxidised and full of defects. Our 52 barriers with HSE06's edges are a mean of 0.6 eV (28%) off, counting three that we couldn't calculate as wholly wrong, and their changes between electrodes 0.47 eV (94%), with 71% of signs right. In GaN the Fermi level always came out too near the valence band, by up to 1.2 eV. In our own tests, HSE06 in the whole stack differed from its edges alone by a mean of 0.15 eV, and by up to 0.7 (25%). An electrode twice as thick moved two stacks' barriers by up to 0.07 eV (3%), and Quantum ESPRESSO matched VASP's PBEsol barriers to a mean of 0.01 eV (under 1%). Faces of nearly the same energy can have very different barriers, and the search can miss a lower one. Between HfO₂, Hf₀.₅Zr₀.₅O₂ and ZrO₂ on one electrode, beyond the usual shift between those films, 30% of the barriers differed by over 0.25 eV (14% of their mean), and the worst by 2.5 eV, which can reverse the change on switching. So such a difference may come from the face that was found, and not from the film or electrode."], "members": [{"member": "HfO₂", "note": "Its cell has 79 Å², with an electrode strained by up to 3%.", "r²SCAN+rVV10": 1.34, "PBEsol": 1.13, "LDA": 1.05, "RPBE": 1.22}, {"member": "Hf₀.₅Zr₀.₅O₂", "note": "Its cell has 79 Å², with an electrode strained by up to 4%. The film is reconstructed at the face that the polarisation points towards, which can move a barrier by several tenths of an eV.", "r²SCAN+rVV10": 1.07, "PBEsol": 0.88, "LDA": 0.83, "RPBE": 0.92}, {"member": "ZrO₂", "note": "Its cell has 80 Å², with an electrode strained by up to 4%. The film is reconstructed at the face that the polarisation points towards, which can move a barrier by several tenths of an eV. It has doubts on carriers that may spill into the film in r²SCAN+rVV10 and a barrier that electrons in the film probably pin.", "r²SCAN+rVV10": 0.88, "PBEsol": 0.71, "LDA": 0.67, "RPBE": 0.75}], "agreement": {"margin": 0.05, "all methods": {"on_each_member's_sign": {"agree": 3, "disagree": 0}, "on_each_pair's_order": {"agree": 3, "disagree": 0}}, "PBEsol against r²SCAN+rVV10": {"on_each_member's_sign": {"agree": 3, "disagree": 0}, "on_each_pair's_order": {"agree": 3, "disagree": 0}, "mean_difference": -0.19, "mean_absolute_difference_as_percent_of_the_mean_size": 17.3, "mean_absolute_difference_in_changes_between_members_as_percent_of_their_mean_size": 8.7}, "LDA against r²SCAN+rVV10": {"on_each_member's_sign": {"agree": 3, "disagree": 0}, "on_each_pair's_order": {"agree": 3, "disagree": 0}, "mean_difference": -0.247, "mean_absolute_difference_as_percent_of_the_mean_size": 22.5, "mean_absolute_difference_in_changes_between_members_as_percent_of_their_mean_size": 17.4}, "RPBE against r²SCAN+rVV10": {"on_each_member's_sign": {"agree": 3, "disagree": 0}, "on_each_pair's_order": {"agree": 3, "disagree": 0}, "mean_difference": -0.133, "mean_absolute_difference_as_percent_of_the_mean_size": 12.2, "mean_absolute_difference_in_changes_between_members_as_percent_of_their_mean_size": 6.5}}}, {"quantity": "the upward polarisation in the film's middle, as a share of the bulk's at the same strain, after relaxing from the upward state", "methods_and_checks": ["Each is a shorted, periodic stack at 0 K, relaxed in r²SCAN+rVV10 in VASP from one domain, with interfaces that the learned potential PET-MAD proposed. The other methods are single points on that structure. The electrodes are strained onto the film, by amounts and in cells that can differ between members. An alloy is one ordered arrangement. A stack with an electrode of pure Fe, Co or Ni has collinear spin, and any other has no spin, even if it's magnetic. The barriers' changes on switching also miss our mark. Eight are a mean of 0.7 eV (130%) from measured ones, which is worse than guessing no change. SrRuO₃'s screening length on BaTiO₃ is 2.1 and 3.4 times two measured ones. An electrode twice as thick moved two stacks' changes by 0.05 eV (14 and 10%). Faces of nearly the same energy can have very different barriers, and the search can miss a lower one. Between HfO₂, Hf₀.₅Zr₀.₅O₂ and ZrO₂ on one electrode, beyond the usual shift between those films, 30% of the barriers differed by over 0.25 eV (14% of their mean), and the worst by 2.5 eV, which can reverse the change on switching. So such a difference may come from the face that was found, and not from the film or electrode."], "members": [{"member": "HfO₂", "note": "Its cell has 79 Å², with an electrode strained by up to 3%.", "r²SCAN+rVV10": 0.95}, {"member": "Hf₀.₅Zr₀.₅O₂", "note": "Its cell has 79 Å², with an electrode strained by up to 4%. The film is reconstructed at the face that the polarisation points towards, which can move a barrier by several tenths of an eV.", "r²SCAN+rVV10": 0.92}, {"member": "ZrO₂", "note": "Its cell has 80 Å², with an electrode strained by up to 4%. The film is reconstructed at the face that the polarisation points towards, which can move a barrier by several tenths of an eV. It has doubts on carriers that may spill into the film in r²SCAN+rVV10 and a barrier that electrons in the film probably pin.", "r²SCAN+rVV10": 0.86}]}, {"quantity": "the top electrode's electron barrier with the polarisation pointing away from it, less that with it pointing towards it, in eV", "methods_and_checks": ["Each is a shorted, periodic stack at 0 K, relaxed in r²SCAN+rVV10 in VASP from one domain, with interfaces that the learned potential PET-MAD proposed. The other methods are single points on that structure. The electrodes are strained onto the film, by amounts and in cells that can differ between members. An alloy is one ordered arrangement. A stack with an electrode of pure Fe, Co or Ni has collinear spin, and any other has no spin, even if it's magnetic. A barrier is the distance from the Fermi level to the film's band edge, extrapolated to its outermost cations along the straight line of the electrostatic potential at its middle's atoms, whose slope is the field. In a polar (001) fluorite that line is fitted with a tail from each face, which falls to 31% a plane, so its field is the one that the middle would have without the faces' distortions. A cubic electrode on a perovskite starts from one registry in both polarities, and otherwise each polarity has its own lowest interfaces. A change in their bonding can outweigh the imperfect screening, and reverse the sign. The barriers' changes on switching also miss our mark. Eight are a mean of 0.7 eV (130%) from measured ones, which is worse than guessing no change. SrRuO₃'s screening length on BaTiO₃ is 2.1 and 3.4 times two measured ones. An electrode twice as thick moved two stacks' changes by 0.05 eV (14 and 10%). Faces of nearly the same energy can have very different barriers, and the search can miss a lower one. Between HfO₂, Hf₀.₅Zr₀.₅O₂ and ZrO₂ on one electrode, beyond the usual shift between those films, 30% of the barriers differed by over 0.25 eV (14% of their mean), and the worst by 2.5 eV, which can reverse the change on switching. So such a difference may come from the face that was found, and not from the film or electrode."], "members": [{"member": "HfO₂", "note": "Its cell has 79 Å², with an electrode strained by up to 3%.", "r²SCAN+rVV10": 0.31, "PBEsol": 0.22, "LDA": 0.2, "RPBE": 0.25}, {"member": "Hf₀.₅Zr₀.₅O₂", "note": "Its cell has 79 Å², with an electrode strained by up to 4%. The film is reconstructed at the face that the polarisation points towards, which can move a barrier by several tenths of an eV.", "r²SCAN+rVV10": 0.47, "PBEsol": 0.36, "LDA": 0.34, "RPBE": 0.38}, {"member": "ZrO₂", "note": "Its cell has 80 Å², with an electrode strained by up to 4%. The film is reconstructed at the face that the polarisation points towards, which can move a barrier by several tenths of an eV. It has doubts on carriers that may spill into the film in r²SCAN+rVV10 and a barrier that electrons in the film probably pin.", "r²SCAN+rVV10": 0.61, "PBEsol": 0.46, "LDA": 0.43, "RPBE": 0.51}], "agreement": {"margin": 0.05, "all methods": {"on_each_member's_sign": {"agree": 3, "disagree": 0}, "on_each_pair's_order": {"agree": 3, "disagree": 0}}, "PBEsol against r²SCAN+rVV10": {"on_each_member's_sign": {"agree": 3, "disagree": 0}, "on_each_pair's_order": {"agree": 3, "disagree": 0}, "mean_difference": -0.117, "mean_absolute_difference_as_percent_of_the_mean_size": 25.2, "mean_absolute_difference_in_changes_between_members_as_percent_of_their_mean_size": 20.0}, "LDA against r²SCAN+rVV10": {"on_each_member's_sign": {"agree": 3, "disagree": 0}, "on_each_pair's_order": {"agree": 3, "disagree": 0}, "mean_difference": -0.14, "mean_absolute_difference_as_percent_of_the_mean_size": 30.2, "mean_absolute_difference_in_changes_between_members_as_percent_of_their_mean_size": 23.3}, "RPBE against r²SCAN+rVV10": {"on_each_member's_sign": {"agree": 3, "disagree": 0}, "on_each_pair's_order": {"agree": 3, "disagree": 0}, "mean_difference": -0.0833, "mean_absolute_difference_as_percent_of_the_mean_size": 18.0, "mean_absolute_difference_in_changes_between_members_as_percent_of_their_mean_size": 13.3}}}, {"quantity": "the top electrode's effective screening length, in Å", "methods_and_checks": ["Each is a shorted, periodic stack at 0 K, relaxed in r²SCAN+rVV10 in VASP from one domain, with interfaces that the learned potential PET-MAD proposed. The other methods are single points on that structure. The electrodes are strained onto the film, by amounts and in cells that can differ between members. An alloy is one ordered arrangement. A stack with an electrode of pure Fe, Co or Ni has collinear spin, and any other has no spin, even if it's magnetic. A barrier is the distance from the Fermi level to the film's band edge, extrapolated to its outermost cations along the straight line of the electrostatic potential at its middle's atoms, whose slope is the field. In a polar (001) fluorite that line is fitted with a tail from each face, which falls to 31% a plane, so its field is the one that the middle would have without the faces' distortions. The effective screening length is ε₀ times the barrier's change on switching, over the displacement field's. A cubic electrode on a perovskite starts from one registry in both polarities, and otherwise each polarity has its own lowest interfaces. A change in their bonding can outweigh the imperfect screening, and reverse the sign. The barriers' changes on switching also miss our mark. Eight are a mean of 0.7 eV (130%) from measured ones, which is worse than guessing no change. SrRuO₃'s screening length on BaTiO₃ is 2.1 and 3.4 times two measured ones. An electrode twice as thick moved two stacks' changes by 0.05 eV (14 and 10%). Faces of nearly the same energy can have very different barriers, and the search can miss a lower one. Between HfO₂, Hf₀.₅Zr₀.₅O₂ and ZrO₂ on one electrode, beyond the usual shift between those films, 30% of the barriers differed by over 0.25 eV (14% of their mean), and the worst by 2.5 eV, which can reverse the change on switching. So such a difference may come from the face that was found, and not from the film or electrode."], "members": [{"member": "HfO₂", "note": "Its cell has 79 Å², with an electrode strained by up to 3%.", "r²SCAN+rVV10": 0.027}, {"member": "Hf₀.₅Zr₀.₅O₂", "note": "Its cell has 79 Å², with an electrode strained by up to 4%. The film is reconstructed at the face that the polarisation points towards, which can move a barrier by several tenths of an eV.", "r²SCAN+rVV10": 0.042}, {"member": "ZrO₂", "note": "Its cell has 80 Å², with an electrode strained by up to 4%. The film is reconstructed at the face that the polarisation points towards, which can move a barrier by several tenths of an eV. It has doubts on carriers that may spill into the film in r²SCAN+rVV10 and a barrier that electrons in the film probably pin.", "r²SCAN+rVV10": 0.06}]}, {"quantity": "the field along the polarisation, in MV/cm", "methods_and_checks": ["Each is a shorted, periodic stack at 0 K, relaxed in r²SCAN+rVV10 in VASP from one domain, with interfaces that the learned potential PET-MAD proposed. The other methods are single points on that structure. The electrodes are strained onto the film, by amounts and in cells that can differ between members. An alloy is one ordered arrangement. A stack with an electrode of pure Fe, Co or Ni has collinear spin, and any other has no spin, even if it's magnetic. A barrier is the distance from the Fermi level to the film's band edge, extrapolated to its outermost cations along the straight line of the electrostatic potential at its middle's atoms, whose slope is the field. In a polar (001) fluorite that line is fitted with a tail from each face, which falls to 31% a plane, so its field is the one that the middle would have without the faces' distortions. A cubic electrode on a perovskite starts from one registry in both polarities, and otherwise each polarity has its own lowest interfaces. A change in their bonding can outweigh the imperfect screening, and reverse the sign. The barriers' changes on switching also miss our mark. Eight are a mean of 0.7 eV (130%) from measured ones, which is worse than guessing no change. SrRuO₃'s screening length on BaTiO₃ is 2.1 and 3.4 times two measured ones. An electrode twice as thick moved two stacks' changes by 0.05 eV (14 and 10%). Faces of nearly the same energy can have very different barriers, and the search can miss a lower one. Between HfO₂, Hf₀.₅Zr₀.₅O₂ and ZrO₂ on one electrode, beyond the usual shift between those films, 30% of the barriers differed by over 0.25 eV (14% of their mean), and the worst by 2.5 eV, which can reverse the change on switching. So such a difference may come from the face that was found, and not from the film or electrode."], "members": [{"member": "HfO₂", "note": "Its cell has 79 Å², with an electrode strained by up to 3%.", "r²SCAN+rVV10": -1.79, "PBEsol": -1.26, "LDA": -1.14, "RPBE": -1.43}, {"member": "Hf₀.₅Zr₀.₅O₂", "note": "Its cell has 79 Å², with an electrode strained by up to 4%. The film is reconstructed at the face that the polarisation points towards, which can move a barrier by several tenths of an eV.", "r²SCAN+rVV10": -2.66, "PBEsol": -2.03, "LDA": -1.95, "RPBE": -2.19}, {"member": "ZrO₂", "note": "Its cell has 80 Å², with an electrode strained by up to 4%. The film is reconstructed at the face that the polarisation points towards, which can move a barrier by several tenths of an eV. It has doubts on carriers that may spill into the film in r²SCAN+rVV10 and a barrier that electrons in the film probably pin.", "r²SCAN+rVV10": -3.47, "PBEsol": -2.62, "LDA": -2.44, "RPBE": -2.9}], "agreement": {"margin": 0.3, "all methods": {"on_each_member's_sign": {"agree": 3, "disagree": 0}, "on_each_pair's_order": {"agree": 3, "disagree": 0}}, "PBEsol against r²SCAN+rVV10": {"on_each_member's_sign": {"agree": 3, "disagree": 0}, "on_each_pair's_order": {"agree": 3, "disagree": 0}, "mean_difference": 0.67, "mean_absolute_difference_as_percent_of_the_mean_size": 25.4, "mean_absolute_difference_in_changes_between_members_as_percent_of_their_mean_size": 19.0}, "LDA against r²SCAN+rVV10": {"on_each_member's_sign": {"agree": 3, "disagree": 0}, "on_each_pair's_order": {"agree": 3, "disagree": 0}, "mean_difference": 0.797, "mean_absolute_difference_as_percent_of_the_mean_size": 30.2, "mean_absolute_difference_in_changes_between_members_as_percent_of_their_mean_size": 22.6}, "RPBE against r²SCAN+rVV10": {"on_each_member's_sign": {"agree": 3, "disagree": 0}, "on_each_pair's_order": {"agree": 3, "disagree": 0}, "mean_difference": 0.467, "mean_absolute_difference_as_percent_of_the_mean_size": 17.7, "mean_absolute_difference_in_changes_between_members_as_percent_of_their_mean_size": 12.5}}}]}